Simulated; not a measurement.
{"formula": "Dy2Be2GeO7", "space_group": "P-42_1m", "property": "elastic stiffness", "method": {"name": "r²SCAN, from the stresses under strains of about 1% with the atoms relaxed, at 0 K", "program": "our DFT code", "known_error": "In our tests of r²SCAN on semiconductors and insulators without moments, the bulk modulus was typically 6% from the measured one (167 crystals), and the shear modulus 4%, mostly too high (57)."}, "notes": ["The constants are the independent ones, in Voigt's notation, with x along a and y in the plane of a and b.", "The first three moduli are a polycrystal's, as Hill's means of Reuss's and Voigt's bounds, and they give the sound speeds and the Debye temperature. The hydrostatic bulk modulus is a single crystal's, in the limit of zero pressure. The minimum conductivity is Cahill's estimate of what vibrations alone would carry in the same solid fully disordered, at high temperature, and isn't the crystal's.", "An elastically stable crystal can still have unstable vibrations.", "With 4f held in the core, any softening from those electrons' order or their response to a strain is left out. In our tests on 19 such crystals of trivalent lanthanides, eight of them elements, the bulk modulus was typically 4% from the measured one.", "The remaining notes are on the crystal's structure and ground state.", "Dy is calculated as trivalent, with its 4f electrons held in the core, so their moment and levels are left out. Its PAW file is pslibrary's, regenerated with an added f projector that was set by agreement with VASP.", "The gap in r²SCAN is usually too narrow, but the 4f levels that are left out, above all Pr's and Tb's, can really lie inside a wide gap, and make the real one narrower still."], "structure": {"cell": {"a": 7.382, "c": 4.777}, "sites": [["Dy", "4e", 0.1582, 0.6582, 0.4945], ["Be", "4e", 0.3648, 0.8648, 0.0479], ["Ge", "2a", 0, 0, 0], ["O", "2c", 0, 0.5, 0.8145], ["O", "4e", 0.3578, 0.8578, 0.7177], ["O", "8f", 0.0811, 0.1712, 0.7832]], "relaxed_in": "r²SCAN", "starting_structure": "a measured one from the Crystallography Open Database"}, "values": {"bulk_modulus_GPa": 169, "shear_modulus_GPa": 89.9, "young_modulus_GPa": 229, "poisson_ratio": 0.27, "elastically_stable": true, "elastic_constants_GPa": {"C11": 298, "C12": 130, "C13": 94.1, "C33": 294, "C44": 78.9, "C66": 105}, "density_g_per_cm3": 6.73, "hydrostatic_bulk_modulus_GPa": 169, "bulk_modulus_bounds_GPa": [169, 170], "shear_modulus_bounds_GPa": [89.1, 90.7], "universal_anisotropy_index": 0.1, "bulk_over_shear_modulus": 1.88, "young_moduli_along_x_y_z_GPa": [230, 230, 253], "linear_compressibilities_along_x_y_z_per_TPa": [1.85, 1.85, 2.21], "longitudinal_sound_speed_km_per_s": 6.55, "transverse_sound_speed_km_per_s": 3.65, "mean_sound_speed_km_per_s": 4.07, "debye_temperature_K": 547, "minimum_lattice_thermal_conductivity_W_per_m_K": 1.6}, "ground_state": {"method": "r²SCAN", "program": "our DFT code", "energy_above_hull_meV_per_atom": 0, "magnetic_order_without_4f_moments": "none"}, "run_times": {"this_property": ["Our DFT code, r²SCAN relaxation in a fixed cell for the elastic constants, 5 runs (24 atoms, 72 k-points): from 15 s (2 steps) to 35 s (5 steps) on 16 vCPUs (AMD EPYC), summing to 2.1 min."]}}